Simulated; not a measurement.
{"formula": "Ca2NBr", "space_group": "R-3m", "property": "band gap", "method": {"name": "HSE06, without phonons or spin–orbit coupling, but for the values that name the coupling", "program": "dft", "known_error": "In our tests on 150 semiconductors to which it gave 1 to 4 eV, HSE06 missed the measured gap by 0.3 eV on average, and was up to about 1 eV too narrow in ionic ones."}, "notes": ["Coordinates of k are in the reciprocal axes of the conventional cell."], "structure": {"cell": {"a": 3.701, "c": 20.581}, "sites": [["Ca", "6c", 0, 0, 0.2744], ["N", "3a", 0, 0, 0], ["Br", "3b", 0, 0, 0.5]], "relaxed_in": "r²SCAN", "starting_structure": "a calculated one from the Materials Project"}, "values": {"band_gap_eV": 3.55, "gap_type": "direct", "valence_top_at": "zone-boundary point k = (0, 0.5, 1)", "conduction_bottom_at": "zone-boundary point k = (0, 0.5, 1)", "least_direct_gap_eV": 3.55, "band_gap_with_spin_orbit_eV": 3.55}, "ground_state": {"method": "r²SCAN", "program": "dft", "energy_above_hull_meV_per_atom": 0, "band_gap_eV": 2.8, "magnetic_order": "none"}, "notes_on_the_results": {"notes": ["The valence bands are as high at Γ, to within 0.01 eV.", "Spin–orbit coupling doesn't change the gap in r²SCAN on this structure, and so is taken not to change HSE06's."]}, "run_times": {"this_property": ["HSE06 single point with band energies (4 atoms, 108 k-points, bands at 3 k-points): 12 s on 16 vCPUs (AMD EPYC).", "r²SCAN+SOC single point with band energies (4 atoms, 108 k-points, with a search for the band edges over many further k-points): 5 s on 4 vCPUs (AMD EPYC).", "Together these used 3.5 vCPU-minutes.", "Of these, the runs added for a study of the band edges with spin–orbit coupling (methods run: r²SCAN+SOC) used 20 vCPU-seconds.", "A calculation may also rest on runs that weren't added for it."]}}